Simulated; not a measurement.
{"formula": "TiMn2", "space_group": "Cmcm", "property": "relaxed structure and ground state", "method": {"name": "LAK", "program": "VASP 6.6.1", "in_general": "The crystal is relaxed with density functional theory in VASP, a plane-wave PAW code, using LAK, a meta-GGA functional, with spin. DFT starts from a learned potential's guess (PET-MAD or PET-OMat) where that lies near the starting structure, and from the starting structure too where the guess goes far. A few collinear magnetic orders are tried wherever a moment survives, and the relaxation keeps the starting symmetry unless such an order lowers it. All this is at 0 K, for perfectly ordered crystals, without zero-point energy, spin–orbit coupling, a Hubbard U or long-range dispersion forces. VASP gives the energies, forces and stresses, and our own optimiser moves the atoms and the cell, with the stress corrected for the finite cutoff."}, "caution": "Some of these results are doubtful; see the notes after them.", "structure": {"cell": {"a": 5.231, "b": 8.788, "c": 8.177}, "sites": [["Ti", "8f", 0, 0.346, 0.0709], ["Mn", "4a", 0, 0, 0], ["Mn", "4c", 0, 0.8259, 0.25], ["Mn", "8g", 0.2459, 0.5889, 0.25]], "relaxed_in": "LAK", "starting_structure": "a measured one from the Crystallography Open Database", "before_relaxation": {"space_group": "P6_3/mmc", "cell": {"a": 4.833, "c": 7.938}, "sites": [["Ti", "4f", "1/3", "2/3", 0.064], ["Mn", "2a", 0, 0, 0], ["Mn", "6h", 0.8279, 0.6558, 0.25]]}}, "values": {"volume_Å3_per_atom": 15.66, "density_g_per_cm3": 5.57, "formation_energy_eV_per_atom": -0.044, "band_gap_eV": 0.0, "magnetic_order": "antiferromagnetic", "net_spin_moment_μB_per_formula_unit": 0.0, "largest_atomic_spin_moment_μB": 3.47}, "measured": ["Measured at an unlisted temperature, in space group P6_3/mmc: a = 4.833 Å and c = 7.938 Å (Portugaliae physica 17, 173, 1986; COD 1523418). The relaxed volume is 17.1% larger. The relaxed crystal is less symmetric than the measured one: its cell's shape differs by strains of up to 2.7%, and its atoms are displaced by up to 0.12 Å."], "notes_on_the_results": {"notes": ["Relaxed TiMn₂: space group Cmcm, 12 atoms in the primitive cell, 15.66 Å³ per atom, 5.57 g/cm³", "The crystal began in space group P6_3/mmc with 12 atoms in the primitive cell, and lost some of that symmetry.", "Neighbours: Ti has 12 Mn at 2.89 to 3.10 Å and 4 Ti (1 at 2.93, 1 at 2.94 and 2 at 3.32 Å). Mn1 has 6 Mn (2 at 2.55 and 4 at 2.56 Å) and 6 Ti (4 at 3.00 and 2 at 3.10 Å) [icosahedron]. Mn2 has 6 Mn (2 at 2.45, 2 at 2.55 and 2 at 2.67 Å) and 6 Ti (4 at 3.00 and 2 at 3.03 Å) [icosahedron]. Mn3 has 6 Mn at 2.45 to 2.67 Å and 6 Ti (2 at 2.89, 2 at 2.98 and 2 at 3.00 Å) [icosahedron].", "Formation energy: −0.044 eV per atom, from ω-Ti (space group P6/mmm, ferrimagnetic in LAK, unlike the real metal; LAK puts this form 16 meV per atom lower than hcp Ti) and antiferromagnetic δ-Mn (space group Im-3m, not its usual form).", "Magnetism: antiferromagnetic, with no net moment. Spins are opposed in all of the Mn2–Mn3 pairs at 2.45 Å and in all of the Mn1–Mn2 pairs at 2.55 Å. The moments within atomic spheres, whose radii are about 0.4 of each atom's shortest bond and so grow with it, are Ti ±0.63, Mn1 ±3.47, Mn2 ±3.43, Mn3 ±3.35 μB.", "This is the lowest state found from 64 collinear starts. On one structure close to the final one, rougher runs with fewer k-points give the states these energies in meV per Mn, by the share of pairs that are opposed: this order (2/3 of Mn–Mn at 2.49 Å, all at 2.56 Å and 2/3 of Mn–Ti at 2.96 Å), −117; none of Mn–Mn at 2.49 Å, all at 2.56 Å and all of Mn–Ti at 2.96 Å (1.1 μB on Ti), −85; 2/3 of Mn–Mn at 2.49 Å, half at 2.56 Å and half of Mn–Ti at 2.96 Å, −28; Mn opposed to Ti (none of Mn–Mn at 2.49 Å, none at 2.56 Å and all of Mn–Ti at 2.96 Å) (1.5 μB on Ti), 0. With each relaxed and with the full k-points, this state lies 410 meV per Mn below the state that parallel spins led to. Some spins of a parallel start turned over by themselves, so there is no relaxed parallel state to compare with. The list leaves out further states, from +87 up.", "By our own fit to the orders' energies, the couplings compete. So a non-collinear order, which this search leaves out, may be lower.", "This order ends lower than in the list, after a relaxation that strains the crystal by up to 1.5% and shifts atoms by up to 0.11 Å.", "Band gap (LAK): none, so it is a metal. The density of states at the Fermi level, averaged over about 0.1 eV, is 0.53 per eV per atom."], "on_the_method": {"caveats": ["By our own fit to the orders' energies, the couplings compete. So a non-collinear order, which this search leaves out, may be lower."]}}, "run_times": {"this_calculation": ["The learned potential PET-OMat, first guess at the structure, which DFT may not use (12 atoms): 8 s on 4 vCPUs (Intel Xeon).", "VASP, LAK single point, 38 runs (12 atoms, light settings): from 12 min (196 k-points) to 93 min (48 k-points, spin-polarised) on 4 vCPUs, summing to 15 h.", "VASP, LAK single point, 31 runs (spin-polarised): from 9.5 min (12 atoms, 196 k-points, light settings) to 2.5 h (24 atoms, 96 k-points, light settings) on 16 vCPUs, summing to 14 h.", "The learned potential PET-OMat, finite-difference Hessian to precondition DFT's relaxation, 10 runs: from 8 s (24 atoms) to 18 s (12 atoms) on 4 vCPUs, summing to 2.0 min.", "VASP, LAK relaxation, 7 runs (12 atoms, spin-polarised): from 21 min (144 k-points, 3 steps) to 71 min (144 k-points, 5 steps) on 16 vCPUs, summing to 5.5 h.", "VASP, LAK relaxation, 3 runs (spin-polarised): from 82 min (24 atoms, 54 k-points, 5 steps) to 3.2 h (24 atoms, 60 k-points, 11 steps) on 32 vCPUs, summing to 6.4 h.", "VASP, LAK single point, unfinished (24 atoms, 96 k-points, spin-polarised, light settings): 6.0 h on 16 vCPUs (AMD EPYC).", "VASP, LAK single point with band energies (24 atoms, 128 k-points, bands at 93 k-points, spin-polarised): 98 min on 32 vCPUs (Intel Xeon).", "Together these used 728 vCPU-hours."]}}